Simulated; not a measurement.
{"formula": "BaB6", "space_group": "Pm-3m", "property": "surface energy and work function", "of": {"face": "(1 1 1)", "termination": "3 B, with Ba at 0.51 Å beneath it as cut"}, "method": {"name": "r²SCAN on a slab", "program": "dft", "known_error": "In our r²SCAN tests, work functions were 0.2 eV too low on average and up to 0.7 (37 faces of 16 crystals), and five elements' mean surface energies within 21% of measurement; compounds' are untested."}, "notes": ["The surface stress is rough: in our test on one face of a metal, it went from 0.8 to 1.9 N/m with the mesh and the thickness.", "The cut breaks 38.0 Ba–B (3.14 Å) and 19.0 B–B (1.78 Å) bonds per nm², for the two new faces together.", "The slab is bare and stoichiometric. A learned potential (PET-OMat) chose its cut and starting positions, from which r²SCAN relaxed it. A reconstruction may have been missed, and no other thickness was tried."], "caution": "The crystal's structure or ground state is in some doubt; see the notes after the results.", "structure": {"cell": {"a": 4.268}, "sites": [["Ba", "1a", 0, 0, 0], ["B", "6f", 0.2058, 0.5, 0.5]], "relaxed_in": "r²SCAN", "starting_structure": "a measured one from the Crystallography Open Database", "slab": {"atoms": 35, "thickness_A": 12.3, "surface_cell": {"a": 6.04, "b": 6.04, "gamma": 60.0}}}, "values": {"surface_energy_J_per_m2": 1.95, "work_function_eV": 3.82, "tensile_surface_stress_averaged_over_directions_N_per_m": 0.7, "outer_atoms_move_out_from_slab_middle_A": {"B": -0.26}}, "measured": ["Measured on BaB6 (Pm-3m): work function 3.45 eV (thermionic emission).", "Measured on BaB6 (Pm-3m): work function 3.45 eV (Richardson work function, thermionic emission).", "Measured on BaB6 (Pm-3m): work function 3.5 eV (thermionic emission)."], "ground_state": {"method": "r²SCAN", "program": "dft", "energy_above_hull_meV_per_atom": 0, "magnetic_order": "none"}, "notes_on_the_results": {"notes": ["The remaining notes are on the crystal's structure and ground state.", "The ground state's bands, in r²SCAN, touch or overlap only slightly, and that functional can close a real gap."]}, "run_times": {"this_property": ["The learned potential PET-OMat, first guess at the structure, which DFT may not use (7 atoms): 8 s on 4 vCPUs (Intel Xeon).", "The learned potential PET-OMat, screening and relaxations of candidate slabs, 3 runs (at most 128 atoms): from 39 s (1 face) to 3.1 min (7 faces) on 16 vCPUs, summing to 4.5 min.", "r²SCAN relaxation in a fixed cell, 4 runs (cell with vacuum): from 12 s (35 atoms, 36 k-points, 4 steps) to 29 s (56 atoms, 30 k-points, 8 steps) on 16 vCPUs (AMD EPYC), summing to 78 s.", "r²SCAN single point, 6 runs: from 12 s (35 atoms, 81 k-points, cell with vacuum) to 24 s (56 atoms, 63 k-points, cell with vacuum) on 16 vCPUs (AMD EPYC), summing to 1.8 min.", "r²SCAN single point, 2 runs (7 atoms): 18 s (2,187 k-points) and 18 s (2,704 k-points) on 4 vCPUs (AMD EPYC).", "r²SCAN single point with band energies, 2 runs (cell with vacuum): 18 s (28 atoms, 169 k-points, bands at 23 k-points) and 45 s (56 atoms, 63 k-points, bands at 16 k-points) on 16 vCPUs (AMD EPYC).", "Together these used 2.3 vCPU-hours.", "These runs were for 4 cuts of its faces together."]}}